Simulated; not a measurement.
{"formula": "Li2Pt3B", "space_group": "P4_332", "property": "relaxed structure and ground state", "method": {"name": "AM05", "program": "VASP 6.6.1", "in_general": "The crystal is relaxed with density functional theory in VASP, a plane-wave PAW code, using AM05, a GGA functional, with spin. DFT starts from a learned potential's guess (PET-MAD or PET-OMat) where that lies near the starting structure, and from the starting structure too where the guess goes far. A few collinear magnetic orders are tried wherever a moment survives, and the relaxation keeps the starting symmetry unless such an order lowers it. All this is at 0 K, for perfectly ordered crystals, without zero-point energy, spin–orbit coupling, a Hubbard U or long-range dispersion forces. VASP gives the energies, forces and stresses, and our own optimiser moves the atoms and the cell, with the stress corrected for the finite cutoff."}, "structure": {"cell": {"a": 6.748}, "sites": [["Li", "8c", 0.4459, 0.4459, 0.4459], ["Pt", "12d", 0.125, 0.6896, 0.5604], ["B", "4a", 0.125, 0.125, 0.125]], "relaxed_in": "AM05", "starting_structure": "a measured one from the Crystallography Open Database", "before_relaxation": {"space_group": "P4_332", "cell": {"a": 6.755}, "sites": [["Li", "8c", 0.457, 0.457, 0.457], ["Pt", "12d", 0.125, 0.6921, 0.5579], ["B", "4a", 0.125, 0.125, 0.125]]}}, "values": {"volume_Å3_per_atom": 12.8, "density_g_per_cm3": 13.18, "formation_energy_eV_per_atom": -0.531, "band_gap_eV": 0.0, "magnetic_order": "none"}, "measured": ["Measured at an unlisted temperature: a = 6.755 Å (Eibenstein and Jung, Journal of Solid State Chemistry, 1997; COD 1511225). The relaxed volume is 0.3% smaller. In the measured cell, the relaxed fractional coordinates put every atom within 0.13 Å of its measured place. One Pt atom's 2 nearest Li in the measured crystal lie at a mean of 2.63 Å, and in the relaxed one the same atoms lie at a mean of 2.74 Å. Either the calculation or the measurement may be at fault, since published coordinates are often much less sure than the cell."], "notes_on_the_results": {"notes": ["Relaxed Li₂Pt₃B: space group P4_332, 24 atoms in the primitive cell, 12.80 Å³ per atom, 13.18 g/cm³", "Neighbours: Li has 3 Li at 2.57 Å and 9 Pt (3 at 2.74, 3 at 2.80 and 3 at 2.83 Å). Pt has 2 B at 2.15 Å (149° apart), 6 Li (2 at 2.74, 2 at 2.80 and 2 at 2.83 Å) and 4 Pt at 2.75 Å. B has 6 Pt at 2.15 Å.", "Formation energy: −0.531 eV per atom, from bcc Li (space group Im-3m), fcc Pt (space group Fm-3m) and α-rhombohedral B (space group R-3m).", "Magnetism: no moments. No lower state came from starting with parallel spins.", "Band gap (AM05): none, so it is a metal. The density of states at the Fermi level, averaged over about 0.1 eV, is 0.39 per eV per atom."]}, "run_times": {"this_calculation": ["VASP, AM05 single point, 4 runs (24 atoms): from 38 s (5×5×5 k-mesh, light settings) to 78 s (256 k-points) on 32 vCPUs (AMD EPYC), summing to 3.7 min.", "The learned potential PET-OMat, finite-difference Hessian to precondition DFT's relaxation, 2 runs (24 atoms): 7 to 8 s each on 4 vCPUs (AMD EPYC).", "VASP, AM05 relaxation, 2 runs (24 atoms): 2.9 min (54 k-points, 3 steps) and 5.3 min (256 k-points, 4 steps) on 32 vCPUs (AMD EPYC).", "VASP, AM05 single point with band energies (24 atoms, 128 k-points, bands at 36 k-points): 2.2 min on 32 vCPUs (AMD EPYC).", "Together these used 7.6 vCPU-hours."]}}